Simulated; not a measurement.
{"formula": "Y6SnGe2Se3", "space_group": "C2/m", "property": "relaxed structure and formation energy", "method": {"name": "r²SCAN+rVV10", "program": "dft"}, "notes": ["A learned potential took the relaxation's first steps, and DFT finished it. No distortion of lower symmetry was looked for, except any that an order of spins or orbitals brings, so the crystal may be unstable against one.", "The values with spin–orbit coupling rest on a further run, with no atom moved. All the others leave it out.", "The hull is built from a list of measured and predicted phases of these elements, in the same method. Most of those were relaxed by a learned potential and then loosely by DFT, which in a few left the potential's cell as it was.", "In our tests the cohesive energies of 22 transition metals missed by 0.4 eV per atom on average, and a compound carries its elements' errors in proportion.", "The states at the Fermi level are averaged over about 0.1 eV.", "A label such as Y1 counts that element's sites, in the structure's order.", "Our list of phases has no other structure of this formula, so none was compared."], "structure": {"cell": {"a": 18.194, "b": 4.141, "c": 8.372, "beta": 103.53}, "sites": [["Y", "4i", 0.1692, 0, 0.0967], ["Y", "4i", 0.1712, 0, 0.5755], ["Y", "4i", 0.496, 0, 0.742], ["Sn", "2a", 0, 0, 0], ["Ge", "4i", 0.3331, 0, 0.6654], ["Se", "2c", 0, 0, 0.5], ["Se", "4i", 0.3339, 0, 0.1676]], "relaxed_in": "r²SCAN+rVV10", "before_relaxation": {"source": "a calculated one from the Alexandria database", "space_group": "C2/m", "cell": {"a": 18.283, "b": 4.156, "c": 8.43, "beta": 103.58}, "sites": [["Y", "4i", 0.1698, 0, 0.0966], ["Y", "4i", 0.171, 0, 0.5757], ["Y", "4i", 0.4962, 0, 0.7404], ["Sn", "2a", 0, 0, 0], ["Ge", "4i", 0.3333, 0, 0.6658], ["Se", "2c", 0, 0, 0.5], ["Se", "4i", 0.3341, 0, 0.1678]]}}, "values": {"formation_energy_eV_per_atom": -1.578, "energy_above_hull_meV_per_atom": 46, "cohesive_energy_eV_per_atom": 5.39, "band_gap_eV": 0.0, "states_at_fermi_level_per_eV_per_atom": 0.17, "unenhanced_sommerfeld_coefficient_mJ_per_K2_per_mol_of_atoms": 0.39, "density_g_per_cm3": 5.6, "volume_Å3_per_atom": 25.55, "magnetic_order": "none", "formation_energy_with_spin_orbit_eV_per_atom": -1.579, "band_gap_with_spin_orbit_eV": 0.0, "states_at_fermi_level_with_spin_orbit_per_eV_per_atom": 0.17, "dimensions_of_bonding": 3, "is_polar": false, "nearest_neighbours_Å": {"Y–Ge": 2.87, "Y–Se": 2.91, "Y–Sn": 2.98}, "neighbours": {"Y1": "2 Ge at 2.88 Å, 3 Se (1 at 2.92 and 2 at 3.02 Å) and 1 Sn at 2.99 Å", "Y2": "3 Ge (1 at 2.87 and 2 at 2.88 Å) and 3 Se (2 at 3.00 and 1 at 3.03 Å)", "Y3": "1 Ge at 2.88 Å, 3 Se (2 at 2.91 and 1 at 3.01 Å) and 2 Sn at 2.98 Å", "Sn": "6 Y (4 at 2.98 and 2 at 2.99 Å) [octahedron]", "Ge": "6 Y (1 at 2.87 and 5 at 2.88 Å) [octahedron]", "Se1": "6 Y (4 at 2.91 and 2 at 3.03 Å) [SeY₆ octahedron]", "Se2": "6 Y at 2.92 to 3.02 Å [SeY₆ octahedron, angles 87 to 93°]"}, "shortest_distances_of_other_pairs_Å": {"Y–Y": 3.98}, "lowest_mixture_of_other_formulas": [{"formula": "Y3GeSe2", "space_group": "Immm", "share_of_atoms": 0.5, "formation_energy_eV_per_atom": -1.843, "structure_is_from": "OQMD"}, {"formula": "Y2GeSe", "space_group": "I4_1/amd", "share_of_atoms": 0.333, "formation_energy_eV_per_atom": -1.663, "structure_is_by_analogy": true}, {"formula": "YSn", "space_group": "Cmcm", "share_of_atoms": 0.167, "formation_energy_eV_per_atom": -0.891, "structure_is_by_analogy": true}], "energy_above_that_mixture_meV_per_atom": 46}, "notes_on_the_results": {"notes": ["Through its 3 Se, each Y shares edges with 3 Y, and corners with 9 Y (Y–Se–Y 87 to 180°). That count leaves out Sn and Ge.", "The formation energy is relative to hcp Y (ferromagnetic in r²SCAN+rVV10, unlike the real metal; the moments lower that metal by about 40 meV per Y atom), grey Sn, diamond Ge and trigonal Se.", "No lower state came from starting with parallel spins."], "on_the_method": {"known_error": "On compounds with a large volume per atom in our tests, it missed measured formation enthalpies by 0.06 eV per atom and volumes by 1.7% on average. Its competing phases and elements may have used any of our builds. Put on one zero, their energies agreed within 0.13 meV per atom in nine of ten, but about one magnetic run in fifty ended in another state."}}, "run_times": {"relaxation_and_ground_state": ["The learned potential PET-MAD, first guess at the structure, which DFT may not use (12 atoms): 14 s on 4 vCPUs (AMD EPYC).", "r²SCAN+rVV10 single point (12 atoms, 36 k-points, spin-polarised): 29 s on 4 vCPUs (AMD EPYC).", "r²SCAN+rVV10 single point, 4 runs (12 atoms): from 7 s (120 k-points, spin-polarised, light settings) to 16 s (288 k-points) on 16 vCPUs (AMD EPYC), summing to 43 s.", "r²SCAN+rVV10 relaxation (12 atoms, 135 k-points, 4 steps): 13 s on 16 vCPUs (AMD EPYC).", "r²SCAN+rVV10 single point with band energies (12 atoms, 160 k-points, bands at 225 k-points): 17 s on 16 vCPUs (AMD EPYC).", "r²SCAN+rVV10 single point with density of states (12 atoms, 80 k-points, 640-point k-mesh for the density of states): 19 s on 16 vCPUs (AMD EPYC).", "r²SCAN+rVV10+SOC single point with density of states (12 atoms, 80 k-points, 640-point k-mesh for the density of states): 48 s on 16 vCPUs (AMD EPYC).", "Together these used 40 vCPU-minutes."]}}